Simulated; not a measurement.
{"formula": "Ba4AsS2", "space_group": "Cmcm", "property": "orbital make-up of the electronic states", "method": {"name": "r²SCAN+rVV10, with Löwdin's projections of the states", "program": "our DFT code", "known_error": "In our tests on 61 crystals, our DFT code and VASP agreed within 0.05 eV on a centre and 1 point on a share nine times in ten, but another choice of orbitals often changes a share by 10 to 60% of itself, and typically moves a centre by 0.1 eV, or by 0.3 for an early metal's d and 0.7 for a metal's p."}, "notes": ["Our DFT code projects the states on free atoms' orbitals, made orthogonal by Löwdin's method, and our own script averages over energy, so counts and shares are approximate.", "A shell's centre is the mean energy of the middle 80% of its filled states, over all its element's atoms, and its marks are the means around their 10% and 90% points. Its count includes its share of the bonds, so a formally empty shell has one too.", "Energies are from the valence-band top, and states are counted down to −17 eV. A shell may have gaps between its marks, so its centre is a mean and needn't be a level. Weight in a distant band can pull a mark far out, and the centre too.", "The shares of the highest filled and the lowest empty state are means over any states that are degenerate with them. Those within 0.3 eV can differ, since a flatter band nearby can outweigh that state.", "The rest of the states lies in shells that aren't named, such as most elements' outer s, or in no orbital, as between the atoms. Most metals' empty p shells aren't projected on, so their neighbours' counts and shares take in part of that weight.", "The empty d shell of Ba is projected on for the shares, and not for the counts.", "The d shell of Ba is wide enough to take in part of the neighbours' states, so its weight in the filled states can be too high.", "These states are calculated without spin–orbit coupling, which would split Ba 5p.", "The remaining notes are on the crystal's structure and ground state.", "r²SCAN+rVV10 can choose the wrong magnetic order, or give one to a crystal that really has none."], "structure": {"cell": {"a": 4.58, "b": 14.753, "c": 15.078}, "sites": [["Ba", "4a", 0, 0, 0], ["Ba", "4c", 0, 0.4538, 0.25], ["Ba", "8f", 0, 0.2733, 0.6258], ["As", "4c", 0, 0.1155, 0.25], ["S", "8f", 0, 0.3659, 0.0578]], "relaxed_in": "r²SCAN+rVV10", "starting_structure": "a calculated one from the Alexandria database"}, "values": {"filled_shells": {"Ba 5p": {"electrons_per_atom": 6.0, "centre_eV": -14.19, "lower_mark_eV": -14.8, "upper_mark_eV": -13.4}, "As 4s": {"electrons_per_atom": 1.8, "centre_eV": -9.71, "lower_mark_eV": -10.4, "upper_mark_eV": -9.7}, "As 4p": {"electrons_per_atom": 4.9, "centre_eV": -1.76, "lower_mark_eV": -2.2, "upper_mark_eV": -1.4}, "S 3p": {"electrons_per_atom": 5.5, "centre_eV": -3.55, "lower_mark_eV": -4.0, "upper_mark_eV": -3.2}}, "shares_within_0.3_eV_of_the_valence_band_top_percent": {"Ba 5d": 67, "As 4p": 5, "S 3p": 3, "As 4s": 1, "the rest": 24}, "shares_within_0.3_eV_of_the_conduction_band_bottom_percent": {"Ba 5d": 90, "As 4p": 3, "S 3p": 1, "the rest": 6}, "shares_of_the_highest_filled_state_percent": {"Ba 5d": 70, "As 4p": 6, "S 3p": 4, "the rest": 20}, "shares_of_the_lowest_empty_state_percent": {"Ba 5d": 95, "As 4p": 1, "the rest": 4}}, "ground_state": {"method": "r²SCAN+rVV10", "program": "our DFT code", "energy_above_hull_meV_per_atom": 62, "magnetic_order": "antiferromagnetic"}, "notes_on_the_results": {"notes": ["The highest energy at which Ba 5p holds most of the states is −13.74 eV, and the next band begins 0.70 eV above that.", "The remaining notes are on the crystal's structure and ground state.", "Each spin is spread over several atoms or lies between them. The spin density's absolute value adds up to 0.88 μB per formula unit, and the moments within atomic spheres, without their signs, to 0.16. The state that counts as parallel spins has a net moment of 0.98 μB per formula unit."]}, "run_times": {"this_property": ["Our DFT code, r²SCAN+rVV10 single point with density of states, 2 runs (14 atoms, 147 k-points, 676-point k-mesh for the density of states, spin-polarised): 5.2 to 5.4 min each on 16 vCPUs (Intel Xeon).", "Of these, the runs added for the analysis of the shells (methods run: r²SCAN+rVV10) used 86 vCPU-minutes.", "A calculation may also rest on runs that weren't added for it."]}}